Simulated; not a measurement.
{"formula": "NpPuN3", "space_group": "C2/m", "property": "Mössbauer parameters", "of": {"nucleus": "237Np"}, "method": {"name": "r²SCAN", "program": "dft", "known_error": "In our tests its isomer shifts missed 6 measured ones by 6 mm/s on average, of a range of 92."}, "notes": ["The parameters are for atoms at rest. They are calculated with harder PAW data than usual. Velocities are for the γ ray of 59.54 keV. The coupling is eQVzz, for the ground level's tabulated quadrupole moment Q of +3886 mb (Stone, IAEA, INDC(NDS)-0833, 2021).", "The isomer shift is against NpAl₂, from the density at the nucleus by a straight line that is fitted to the measured shifts of 6 sites. So few sites, of which only one is in a metal, make the known error itself unsure. The one of Np(VI) was missed by 16 mm/s when it was left out of the fit. We haven't compared this nucleus's calculated couplings with measured ones.", "Spin–orbit coupling is left out, which can move the gradients at and beside Np and Pu. In our tests it moved some heavy elements' by next to nothing, and Bi's in Bi₂Se₃ by over half.", "The gradients are those of the magnetic state, whose order, uneven filling of the orbitals or slight distortion can give a site a gradient or an asymmetry that the structure's symmetry forbids.", "The remaining notes are on the crystal's structure and ground state.", "A partly filled 5f shell has several states in r²SCAN, and a calculation can end in one that is up to 0.1 eV per atom above the lowest, with another gap and another ranking of the magnetic orders. In our tests, r²SCAN's volumes for metals with moments on uranium, plutonium or americium ran from 6% too small to 15% too large.", "The ground state's moments on neptunium and plutonium are the spins alone, without the orbital moments that spin–orbit coupling brings. The real moments on neptunium and plutonium, and their order, may be quite different, and in many such metals they vanish.", "DFT can miss strong correlation in the 5f bands of neptunium and plutonium, so the real states at the Fermi level may be quite different.", "r²SCAN can give a metal moments that are too large, or that the real one lacks, and can choose the wrong order."], "values": {"sites": {"Np": {"isomer_shift_mm_per_s": -34, "quadrupole_coupling_mm_per_s": null}}}, "structure": {"cell": {"a": 12.167, "b": 3.877, "c": 6.531, "beta": 96.91}, "sites": [["Np", "4i", 0.1301, 0, 0.4065], ["Pu", "4i", 0.3641, 0, 0.1306], ["N", "4i", 0.058, 0, 0.6945], ["N", "4i", 0.1782, 0, 0.1007], ["N", "4i", 0.3206, 0, 0.464]], "relaxed_in": "r²SCAN", "starting_structure": "a calculated one from the Alexandria database"}, "ground_state": {"method": "r²SCAN", "program": "dft", "energy_above_hull_meV_per_atom": 88, "magnetic_order": "ferromagnetic"}, "notes_on_the_results": {"notes": ["At Np the calculation gives a quadrupole coupling eQVzz of −60.96 mm/s, from Vzz = −31.2 at 42° to its shortest bond (to N) and η = 0.74, with Vzz in 10²¹ V/m².", "No quadrupole coupling is given as a value, since the f shell may be partly filled, and this calculation can't be relied on for which of its orbitals are filled.", "No hyperfine field is given, since at Np it usually comes mostly from the 5f electrons' orbital moment, which needs spin–orbit coupling."]}, "run_times": {"this_property": ["r²SCAN single point with electric field gradients (10 atoms, 2,940 k-points, spin-polarised, 800 eV cutoff): 11 min on 32 vCPUs (Intel Xeon).", "r²SCAN single point with electric field gradients (10 atoms, 1,280 k-points, spin-polarised, 800 eV cutoff): 7.5 min on 16 vCPUs (Intel Xeon).", "Together these used 7.9 vCPU-hours."]}}